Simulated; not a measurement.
{"formula": "Mg2Pt9Au", "space_group": "P4/mmm", "property": "electric field gradients and quadrupole couplings", "method": {"name": "r²SCAN", "program": "dft", "known_error": "In our tests on 74 crystals, 83 quadrupole couplings of various elements lay typically 10% from the measured ones, and within 25% four times in five, though small ones can be far off."}, "notes": ["Spin–orbit coupling is left out, which can move the gradients at and beside Pt and Au. In our tests it moved some heavy elements' by next to nothing, and Bi's in Bi₂Se₃ by over half."], "caution": "Some of these results are doubtful; see the notes after them.", "structure": {"cell": {"a": 3.934, "c": 11.92}, "sites": [["Mg", "2g", 0, 0, 0.3348], ["Pt", "1c", 0.5, 0.5, 0], ["Pt", "2e", 0, 0.5, 0.5], ["Pt", "2h", 0.5, 0.5, 0.3366], ["Pt", "4i", 0, 0.5, 0.1721], ["Au", "1a", 0, 0, 0]], "relaxed_in": "r²SCAN", "starting_structure": "a calculated one from the Alexandria database"}, "values": {"sites": null}, "ground_state": {"method": "r²SCAN", "program": "dft", "energy_above_hull_meV_per_atom": 25, "magnetic_order": "none"}, "notes_on_the_results": {"notes": ["The gradients are for atoms at rest. Vzz is the tensor's principal value of largest size, in 10²¹ V/m², and η its asymmetry. C_Q is the size of eQVzz/h, for ¹⁹⁷Au, which has spin 3/2 and Q = +547 mb (Stone, IAEA, INDC(NDS)-0833, 2021). A site's number counts its element's sites in the structure's order. None is given as a value, since a gradient at Au didn't settle.", "The gradient at Au didn't settle, since its Vzz of about +1.65 changes by 0.43 on a coarser mesh of k-points.", "Vzz at other sites: Mg −0.14, Pt1 +2.51, Pt2 −11.7, Pt3 −12.0, Pt4 −6.86.", "At another element's site that isn't called unsure, a coarser mesh of k-points may change the gradient by up to a quarter, or by 0.04 × 10²¹ V/m² where it is small."]}, "run_times": {"this_property": ["r²SCAN single point with electric field gradients (12 atoms, 1,014 k-points, 800 eV cutoff): 27 s on 16 vCPUs (AMD EPYC).", "r²SCAN single point with electric field gradients (12 atoms, 486 k-points, 800 eV cutoff): 2.6 min on 4 vCPUs (Intel Xeon).", "Together these used 18 vCPU-minutes."]}}